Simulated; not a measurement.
{"formula": "HoPd2Sn", "space_group": "Fm-3m", "property": "plasma frequency and Fermi velocity", "method": {"name": "r²SCAN", "program": "Our DFT code and BoltzTraP2 26.3.1", "known_error": "In our tests on 28 metals, its plasma frequencies missed the measured ones by 13% in the median and were mostly too high, most of all in the magnets Fe and FeSn, at 1.7 and 2.6 times the measured."}, "notes": ["BoltzTraP2 interpolated the bands from 220 irreducible k-points. The sums over the Fermi surface are at 300 K, without spin–orbit coupling. The plasma frequency is Drude's, unscreened. All electrons are taken to have one mean free path λ, which isn't calculated. Correlations that make electrons heavier are left out.", "The remaining notes are on the crystal's structure and ground state.", "A real form can lie above another if it is made at high pressure or temperature. DFT can also misrank two forms, as r²SCAN puts rutile above anatase, and hcp Co above bcc.", "Ho is calculated as trivalent, with its 4f electrons held in the core, so their moment and levels are left out. Its PAW file is pslibrary's, regenerated with an added f projector that was set by agreement with VASP.", "The ground state's values with spin–orbit coupling are our DFT code's without it, plus the changes that VASP finds in r²SCAN, since our DFT code can't add it with our PAW files that hold 4f electrons in the core."], "structure": {"cell": {"a": 6.716}, "sites": [["Ho", "4a", 0, 0, 0], ["Pd", "8c", 0.25, 0.25, 0.25], ["Sn", "4b", 0.5, 0.5, 0.5]], "relaxed_in": "r²SCAN", "starting_structure": "a measured one from the Crystallography Open Database"}, "values": {"plasma_frequency_eV": 4.69, "rms_fermi_velocity_1e5_m_per_s": 6.02, "resistivity_times_mean_free_path_1e-16_ohm_m2": 14.2}, "ground_state": {"method": "r²SCAN", "program": "our DFT code", "energy_above_hull_meV_per_atom": 9, "magnetic_order_without_4f_moments": "none"}, "notes_on_the_results": {"notes": ["On their own k-mesh, these sums have 0.44 states per eV and atom at the Fermi level.", "The remaining notes are on the crystal's structure and ground state.", "The crystal lies 9 meV per atom above another structure of this formula, one from Alexandria in space group P6_3/mmc."]}, "run_times": {"this_property": ["Our DFT code, r²SCAN single point with band energies, 5 runs (4 atoms, 9×9×9 k-mesh): from 6 s (bands at 45 k-points) to 23 s (bands at 320 k-points) on 4 vCPUs, summing to 70 s.", "BoltzTraP2, band interpolation and Boltzmann transport, 3 runs (4 atoms, 4 bands): from 7 s (45 irreducible k-points) to 11 s (220 irreducible k-points) on 4 vCPUs (AMD EPYC), summing to 25 s.", "Together these used 6.3 vCPU-minutes."]}}